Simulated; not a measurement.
{"formula": "BaZnPF", "space_group": "P4/nmm", "property": "effective masses", "method": {"name": "r²SCAN without spin–orbit coupling or phonons, as the bare bands' conductivity masses, averaged over each edge's carriers at 300 K", "program": "The DFT code and BoltzTraP2 26.3.1", "known_error": "In our tests against HSE06 with spin–orbit coupling, r²SCAN's mean masses were 8% off for the electrons of 12 semiconductors and 13% off for the holes of nine, which were mostly too light."}, "notes": ["A carrier's mass is the harmonic mean over directions.", "The distance to the next band is the least at one k-point, among the states within 0.1 eV of the edge.", "Spin–orbit coupling splits a degenerate valence top, and can make the holes' density-of-states mass lighter.", "Values are capped at 50 mₑ. A heavier mass is only rough, and the interpolation's noise can make it far too light."], "structure": {"origin_choice": 2, "cell": {"a": 4.142, "c": 9.497}, "sites": [["Ba", "2c", 0.25, 0.25, 0.3312], ["Zn", "2a", 0.75, 0.25, 0], ["P", "2c", 0.25, 0.25, 0.8532], ["F", "2b", 0.75, 0.25, 0.5]], "relaxed_in": "r²SCAN", "starting_structure": "a measured one from the Crystallography Open Database"}, "values": {"electron_mass_mₑ": 0.26, "electron_masses_by_direction_mₑ": {"in the ab plane": 0.18, "along c": 2.5}, "electron_density_of_states_mass_mₑ": 0.4, "effective_density_of_conduction_states_at_300_K_per_cm3": 6.5e+18, "conduction_bottom_at": "Γ", "distance_to_the_next_conduction_band_eV": 1.12, "hole_mass_mₑ": 0.62, "hole_masses_by_direction_mₑ": {"in the ab plane": 0.41, "along c": "over 50"}, "hole_density_of_states_mass_mₑ": 3.2, "effective_density_of_valence_states_at_300_K_per_cm3": 1.5e+20, "valence_top_at": "Γ", "distance_to_the_next_valence_band_eV": 0.0}, "ground_state": {"method": "r²SCAN", "program": "dft", "energy_above_hull_meV_per_atom": 0, "magnetic_order": "none"}, "notes_on_the_results": {"notes": ["Holes, whose edge lies at Γ: 0.41 mₑ in the ab plane and 470 along c, with a harmonic mean of 0.62. Their density-of-states mass, with all bands and valleys, is 3.24 mₑ. Two bands meet at the edge.", "The remaining notes are on the crystal's structure and ground state.", "At its size, the gap in r²SCAN is typically 20 to 40% too narrow, by our tests, and can be under half the real one."]}, "run_times": {"this_property": ["r²SCAN single point with band energies, 3 runs (8 atoms, 128 k-points): from 3 s (bands at 1 k-point) to 7 s (bands at 108 k-points) on 4 vCPUs (AMD EPYC), summing to 14 s.", "r²SCAN single point with band energies, 4 runs (8 atoms, 128 k-points): from 4 s (bands at 250 k-points) to 7 s (bands at 228 k-points) on 16 vCPUs (AMD EPYC), summing to 22 s.", "BoltzTraP2, band interpolation and Boltzmann transport (8 atoms, 3 bands, 602 irreducible k-points): 16 s on 4 vCPUs (Intel Xeon).", "Together these used 7.9 vCPU-minutes."]}}